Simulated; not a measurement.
{"formula": "Y2InAl2", "space_group": "Cmmm", "property": "orbital make-up of the electronic states", "method": {"name": "r²SCAN, with Löwdin's projections of the states", "program": "our DFT code", "known_error": "In our tests on 61 crystals, our DFT code and VASP agreed within 0.05 eV on a centre and 1 point on a share nine times in ten, but another choice of orbitals often changes a share by 10 to 60% of itself, and typically moves a centre by 0.1 eV, or by 0.3 for an early metal's d and 0.7 for a metal's p."}, "notes": ["Our DFT code projects the states on free atoms' orbitals, made orthogonal by Löwdin's method, and our own script averages over energy, so counts and shares are approximate.", "A shell's centre is the mean energy of the middle 80% of its filled states, over all its element's atoms, and its marks are the means around their 10% and 90% points. Its count includes its share of the bonds, so a formally empty shell has one too.", "Energies are from the Fermi level, and states are counted down to −17 eV. A shell may have gaps between its marks, so its centre is a mean and needn't be a level. Weight in a distant band can pull a mark far out, and the centre too.", "Densities of states are of both spins, and are converged to about 5%, except beside narrow peaks and in dips. Those at the Fermi level are averaged over about 0.1 eV, so beside a steep edge they take in its tail.", "The rest of the states lies in shells that aren't named, such as most elements' outer s, or in no orbital, as between the atoms. Most metals' empty p shells aren't projected on, so their neighbours' counts and shares take in part of that weight.", "The d shell of Y is wide enough to take in part of the neighbours' states, so its weight in the filled states and at the Fermi level can be too high.", "These states are calculated without spin–orbit coupling, which would split In 5p."], "values": {"filled_shells": {"Y 4d": {"electrons_per_atom": 2.2, "centre_eV": -1.75, "lower_mark_eV": -5.4, "upper_mark_eV": -0.2}, "In 5s": {"electrons_per_atom": 1.1, "centre_eV": -5.73, "lower_mark_eV": -7.4, "upper_mark_eV": -2.7}, "In 5p": {"electrons_per_atom": 2.2, "centre_eV": -2.1, "lower_mark_eV": -5.4, "upper_mark_eV": -0.5}, "Al 3p": {"electrons_per_atom": 2.2, "centre_eV": -2.57, "lower_mark_eV": -6.1, "upper_mark_eV": -0.6}}, "states_at_the_fermi_level_per_eV_per_atom": 0.52, "mean_states_per_eV_per_atom_in_ranges_from_the_fermi_level": {"−1.5 to 0 eV": 0.65, "−0.3 to 0 eV": 0.7, "0 to 0.3 eV": 0.34, "0 to 1.5 eV": 0.44}, "shares_at_the_fermi_level_percent": {"Y 4d": 64, "Al 3p": 16, "In 5p": 14, "In 5s": 1, "the rest": 5}, "states_at_the_fermi_level_per_eV_per_atom_of_its_element": {"Y 4d": 0.84, "In 5s": 0.014, "In 5p": 0.37, "Al 3p": 0.21}}, "structure": {"cell": {"a": 4.522, "b": 14.492, "c": 3.522}, "sites": [["Y", "4i", 0, 0.1216, 0], ["In", "2c", 0.5, 0, 0.5], ["Al", "4j", 0, 0.2974, 0.5]], "relaxed_in": "r²SCAN", "starting_structure": "a calculated one from the Alexandria database"}, "ground_state": {"method": "r²SCAN", "program": "our DFT code", "energy_above_hull_meV_per_atom": 28, "magnetic_order": "none"}, "notes_on_the_results": {"notes": ["Within 1.5 eV of the Fermi level the density of states, per eV and atom and averaged over about 0.1 eV, is highest (0.85) at −0.95 eV. It stays above half of that from −2.53 to +0.08 eV, which reaches beyond those 1.5 eV. Within 1.5 eV of the Fermi level it is lowest (0.23) at +0.50 eV."]}, "run_times": {"this_property": ["Our DFT code, r²SCAN single point with density of states (5 atoms, 640 k-points, 4,275-point k-mesh for the density of states): 16 s on 16 vCPUs (AMD EPYC)."]}}